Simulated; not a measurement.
{"formula": "Na3Cr4F12", "space_group": "R-3", "property": "magnetic ground state among collinear orders", "method": {"name": "r²SCAN+U (U = 1 eV on Cr)", "program": "dft", "known_error": "On oxides and halides with a U in our tests, it told rightly whether a magnet has a net moment or is an antiferromagnet in 158 of 184, missed measured ordered moments by 0.3 μB on average, and gave an order to 10 of 11 that really have none. Its competing phases and elements may have used any of our builds. Put on one zero, their energies agreed within 0.13 meV per atom in nine of ten, but about one magnetic run in fifty ended in another state."}, "notes": ["The moments are spins alone, and a site's is that within a sphere whose radius is about 0.4 of its atom's shortest bond.", "A label such as Cr1 counts that element's sites, in the structure's order.", "In our tests on five chlorides and bromides, the gap in r²SCAN with a U was up to 1.5 eV too narrow. We have tested no fluoride, whose gap may be several eV too narrow."], "caution": "Some of these results are doubtful; see the notes after them.", "values": {"magnetic_order": "ferromagnetic", "kind_of_order_is_decided_in_this_method": true, "net_moment_μB_per_formula_unit": 15.0, "magnetisation_T": 0.71, "site_moments_μB": {"Cr1": 2.58, "Cr2": 3.12}, "list_of_orders": [{"order": "parallel spins", "energy_meV_per_magnetic_atom": 0}, {"order": "spins opposed in 1/6 of the Cr1–Cr2 pairs at 3.96 Å, 1/6 of the Cr2–Cr2 pairs at 3.96 Å and 1/3 of the Cr1–Cr2 pairs at 5.57 Å", "energy_meV_per_magnetic_atom": 6.8}, {"order": "spins opposed in none of the Cr1–Cr2 pairs at 3.96 Å, all of the Cr2–Cr2 pairs at 3.96 Å and all of the Cr1–Cr2 pairs at 5.57 Å", "energy_meV_per_magnetic_atom": 10.7}, {"order": "spins opposed in all of the Cr1–Cr2 pairs at 3.96 Å, all of the Cr2–Cr2 pairs at 3.96 Å and none of the Cr1–Cr2 pairs at 5.57 Å", "energy_meV_per_magnetic_atom": 43}]}, "structure": {"cell": {"a": 11.144, "c": 6.915}, "sites": [["Na", "9d", 0.5, 0, 0.5], ["Cr", "3a", 0, 0, 0], ["Cr", "9e", 0.5, 0, 0], ["F", "18f", 0.028, 0.1561, 0.1552], ["F", "18f", 0.036, 0.2793, 0.5527]], "relaxed_in": "r²SCAN+U (U = 1 eV on Cr)", "starting_structure": "a calculated one from the Alexandria database"}, "ground_state": {"method": "r²SCAN+U", "program": "dft", "energy_above_hull_meV_per_atom": 49}, "notes_on_the_results": {"notes": ["By their coarse meshes of k-points, the list's energies can be several meV off.", "The lowest calculated mixture of competing phases rests on the fitted energy of Cr, with which that metal's compounds are usually off by 0.1 eV for each of its atoms, and seldom by over 0.3. Alloys and other metal-rich compounds of Cr are left out in r²SCAN+U, and one of them might lower the mixture.", "The pairs that F bridges at over 140° are Cr–F–Cr at 3.96 Å (148 to 151°).", "This is the lowest state found from ten collinear starts. The list's distances and energies, per Cr, are from rougher runs with fewer k-points, on the structure relaxed from parallel spins. With the two compared states relaxed and with the full k-points, the best other state of short period (spins opposed in 1/3 of the Cr1–Cr2 pairs at 3.96 Å, 1/3 of Cr2–Cr2 at 3.96 Å and 2/3 of Cr1–Cr2 at 5.57 Å) lies 6.8 meV per Cr higher. An order that turns over less often, as with two layers up and two down, or unevenly, as with one spin in four, lies closer to parallel spins, at +4.6 meV per Cr with the full k-points, but isn't counted as the best other state. The list leaves out further states, from +13.7 up.", "The best other state, which lay at +14.3 meV per Cr in the rougher runs, has relaxed into a structure that differs from the ground state's by a strain of up to 3.7% and shifts of up to 0.11 Å. A start with parallel spins that is relaxed from there reaches no clearly lower form.", "The electrons with a U may settle in several states, and this is the lowest that a search found in this cell."]}}